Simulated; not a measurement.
{"formula": "La4Al2O9", "space_group": "P2_1/c", "property": "point defect", "of": {"defect": "Zr on La's site", "site": ["La", "4e", 0.4721, 0.5811, 0.188]}, "method": {"name": "r²SCAN supercell at one k-point, searched from several starting structures in PBEsol, corrected for its size, and set against HSE06's band edges", "program": "VASP 6.6.1, with our DFT code for the band edges and the permittivity, and pydefect 0.10.1 for the correction"}, "notes": ["Each charge's spin was chosen at a k-point that splits degenerate levels, and in PBEsol unless another came close there, so a higher one may be the true one. Only the nearest neighbours are listed, so longer bonds may be left out. HSE06 often makes so wide a gap too narrow, by a few tenths of an eV or, in the widest, by over 2 eV, so levels may lie further from one edge or both than is given, and one just inside the true gap may be missed. The edges' error also passes into the formation energies of charged states, and of those with a shallow or localised carrier.", "The remaining notes are on the crystal's structure and ground state.", "The gap in r²SCAN is typically 20 to 30% too narrow, by our tests."], "caution": "Some of these results are doubtful; see the notes after them.", "structure": {"cell": {"a": 7.946, "b": 11.087, "c": 11.449, "beta": 109.82}, "sites": [["La", "4e", 0.0246, 0.0943, 0.2922], ["La", "4e", 0.1667, 0.6256, 0.5737], ["La", "4e", 0.3369, 0.1262, 0.9173], ["La", "4e", 0.4721, 0.5811, 0.188], ["Al", "4e", 0.1503, 0.1937, 0.6229], ["Al", "4e", 0.2721, 0.6957, 0.8689], ["O", "4e", 0.0633, 0.7392, 0.8778], ["O", "4e", 0.0703, 0.0079, 0.8981], ["O", "4e", 0.1374, 0.2284, 0.4708], ["O", "4e", 0.2029, 0.0445, 0.6748], ["O", "4e", 0.2694, 0.7172, 0.2388], ["O", "4e", 0.281, 0.2156, 0.2471], ["O", "4e", 0.279, 0.5443, 0.8268], ["O", "4e", 0.4146, 0.7336, 0.0172], ["O", "4e", 0.4252, 0, 0.1064]], "relaxed_in": "r²SCAN", "starting_structure": "a calculated one from the Materials Project"}, "values": {"host_band_gap_eV": 5.71, "stable_charges": [1, 0, -1], "transition_levels": [{"charges": "+1/0", "above_valence_band_eV": 5.11, "below_conduction_band_eV": 0.6}, {"charges": "0/-1", "above_valence_band_eV": 5.45, "below_conduction_band_eV": 0.26}], "formation_energy_with_fermi_level_at_valence_band_top_eV": {"+1": -3.06, "0": 2.05, "-1": 7.5}, "formation_energy_with_fermi_level_in_mid_gap_eV": -0.21, "growth_for_these_energies": {"favours_the_defect": "most", "chemical_potentials_from_elements_at_0_K_eV": {"Zr": -0.64, "La": -0.92}, "in_equilibrium_with": ["the phases into which the crystal would decompose, in its place", "solid La₂O₃ from the Materials Project", "solid LaAlO₃ from the Materials Project", "solid ZrAl₂ from the Materials Project", "solid La₂Zr₂O₇ from the Materials Project"]}, "unpaired_electrons": {"+1": 0, "0": 1, "-1": 0}, "capture_of_a_carrier": {"charge_before": 0, "captures": "hole", "zero_phonon_line_eV": 5.11, "relaxation_energy_eV": 1.24, "mean_phonon_energy_meV": 59, "huang_rhys_factor": 20.8, "classical_barrier_to_nonradiative_capture_eV": 3.04, "emission_peak_if_radiative_eV": 3.88, "emission_width_at_300_K_eV": 0.71}}, "ground_state": {"method": "r²SCAN", "program": "our DFT code", "energy_above_hull_meV_per_atom": 12, "magnetic_order": "none"}, "notes_on_the_results": {"notes": ["Charges from +1 to −1 were calculated, in a supercell of 120 atoms whose images lie 11.5 Å apart. There, at one mean-value k-point, away from Γ, VASP relaxed 13 defect structures with PBEsol, and then, with r²SCAN, the best at each charge that the defect held. A relaxation stops, often at its first step in the second functional, once it is predicted to gain under 4 meV more in the first or 8 meV in the second, and that gain is counted. One that runs out of steps may have up to 50 meV left. The size correction (after Kumagai and Oba) uses a static permittivity of 13.2 to 17.8 by axis. Of three sites it is on the one that is lowest at a charge of +1, by 0.10 and 0.31 eV in PBEsol. Its other charges were started only there, and on another site its levels may differ. Of the four sites that La has, only three were calculated.", "Aligned by the mean electrostatic potential, HSE06's valence-band top lies 0.71 eV below r²SCAN's, and its conduction-band bottom 0.25 eV above r²SCAN's, whose gap is 4.76 eV with the supercell's settings. Unless it is said below, a deep level stays put while those edges move, so its depth changes by that edge's shift.", "At a charge of +1, it has 6 O at 2.06 to 2.29 Å, where La had 6 O at 2.37 to 2.51 Å. At a charge of 0, with one unpaired electron and 85% of the atoms' spin on one Zr, it has 6 O at 2.11 to 2.53 Å, where La had 6 O at 2.37 to 2.51 Å. At a charge of −1, it has 4 O at 2.04 to 2.37 Å, where La had 6 O at 2.37 to 2.51 Å (of which 2 O are now 2.85 to 2.90 Å away), and lies 0.7 Å off the site.", "These energies put the crystal 12 meV per atom above its competing phases of other formulas, which is within the functional's error, so it is taken as level with them, which narrows the chemical potentials' range or fixes them.", "At a charge of 0 the defect can capture a hole from the valence-band top, which frees 5.11 eV. The atoms then move, by 2.8 amu^½ Å in mass-weighted distance, and give 1.24 eV to phonons, so the emission peaks at 3.88 eV. Of that relaxation, 0.34 eV is the correction for the cell's size, mostly for the ions' polarisation beyond it. The motion and its forces are only those within the cell. By the forces that set off that motion, the phonons' mean energy is 59 meV, and so the Huang–Rhys factor is 21. That makes the band 0.64 eV wide at half its height in the cold, and 0.71 eV at 300 K. The two states' parabolas cross 3.0 eV up, which is the classical barrier to capture without light. Any error in HSE06's gap passes into these energies. Stiff modes rule the phonons' mean energy, so the Huang–Rhys factor is a lower bound. This isn't the light of a transition within Zr's own d or f shells, which wasn't calculated. The hole is taken from its band's edge, though by this method it first traps itself in this crystal, by 0.65 eV, which would lower the zero-phonon line by as much. In our tests in GaN, this method's emission peaks were 0.15 to 0.9 eV too low.", "Where Zr has a partly filled d or f shell, its levels are less sure, since r²SCAN misplaces such a shell. Much of the conduction-band bottom lies on La, whose 4f levels r²SCAN misplaces, so the defect's levels are less sure than usual. Not every starting structure settled in the search for a distortion that traps an electron at a charge of +1, so a lower state at a charge of 0 may have been missed.", "These further numbers aren't settled. At a charge of 0 the search for a trapped electron found one that is bound by 1.16 eV, but its atoms hadn't come to rest. The distortion that traps the electron costs 1.23 eV, so that its light would peak at 3.33 eV.", "O₂ is taken as no richer than at 1000 K and 1 bar, and all else is at 0 K. With the Fermi level less than 3.06 eV above the valence-band top its energy is below zero, so it would form until it had pushed the Fermi level back."], "on_the_method": {"known_error": "Twenty donors' levels were 0.15 eV from measured ones on average, but the seven deeper than 0.1 eV were 0.4 off and the worst 1.4; formation energies were 0.5 eV off for Schottky and Frenkel pairs, nearly all in halides, and a like calculation of neutral oxygen vacancies was 0.8 eV off."}}, "run_times": {"this_property": ["Our DFT code, r²SCAN single point (60 atoms, 12 k-points): 15 s on 16 vCPUs (AMD EPYC).", "Our DFT code, HSE06 single point with band energies (60 atoms, 6 k-points, bands at 1 k-point): 7.9 min on 32 vCPUs (AMD EPYC).", "Our DFT code, r²SCAN single point with band energies (60 atoms, 24 k-points, bands at 4 k-points): 22 s on 16 vCPUs (AMD EPYC).", "Our DFT code, r²SCAN DFPT Γ-point phonons, permittivity and Born charges with their ground state (60 atoms, 12 k-points, further k-points of its own for the field's response): 6.8 min on 16 vCPUs (AMD EPYC).", "pydefect, finite-size charge corrections, 22 runs: 2 to 8 s each on 4 vCPUs, summing to 62 s.", "Its runs, timed or not, include those on the perfect crystal, and any on an element, but not those behind its hull of competing phases."]}}